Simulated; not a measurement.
{"formula": "C2H10Ce2F10N2", "space_group": "C2/c", "property": "Seebeck coefficient against doping and temperature", "of": {"carriers": "holes"}, "method": {"name": "Boltzmann equation at a constant relaxation time, on r²SCAN's bands with spin–orbit coupling and without rVV10", "program": "The DFT code and BoltzTraP2 26.3.1", "known_error": "In our only tests with gaps over 1 eV in r²SCAN, on three oxides and TiCoSb, whose gaps reach 2.2 eV, it fell short of all 14 measured coefficients, typically by a third. Our checks add no k-points between the lines that a note describes, so a value can occasionally be off by several times what they show, above all where many bands cross near an edge, as in a supercell."}, "notes": ["Each mass is that of one parabolic band with as many holes and the same conductivity or Seebeck coefficient.", "The values without an axis are for grains of all orientations side by side. In so low a symmetry the axes are the conductivity's principal ones, which are found anew at each doping and temperature.", "While one sign of carrier conducts, the coefficient depends on how the relaxation time changes with energy, and not on its length. The second set of values has scattering in proportion to the density of states, which in doped crystals missed measurements by more, nearly always falling short, and sometimes had the wrong sign.", "Doping only moves the Fermi level in the static crystal's bands, which is crude at 10²¹ per cm³. Phonon drag and polarons are left out, and whether the crystal can be so doped or so heated isn't calculated.", "The remaining notes are on the crystal's structure and ground state.", "The gap in r²SCAN+rVV10 is typically 20 to 30% too narrow, by our tests."], "caution": "Some of these results are doubtful; see the notes after them.", "structure": {"cell": {"a": 15.71, "b": 7.046, "c": 8.674, "beta": 90.84}, "sites": [["N", "8f", 0.0449, 0.2456, 0.4878], ["H", "8f", -0.001, 0.3086, 0.4173], ["H", "8f", 0.0437, 0.1109, 0.8726], ["H", "8f", 0.0626, 0.0159, 0.6363], ["H", "8f", 0.0632, 0.3439, 0.5695], ["H", "8f", 0.0978, 0.2152, 0.4234], ["Ce", "8f", 0.2202, 0.4076, 0.1707], ["C", "8f", 0.012, 0.0715, 0.5615], ["F", "8f", 0.0805, 0.4279, 0.1709], ["F", "8f", 0.1692, 0.1138, 0.2924], ["F", "8f", 0.1752, 0.1798, 0.9997], ["F", "8f", 0.1795, 0.2729, 0.7068], ["F", "8f", 0.1975, 0.4515, 0.4299]], "relaxed_in": "r²SCAN+rVV10", "starting_structure": "a measured one from the Crystallography Open Database"}, "values": {"net_doping_per_cm3": [1e+18, 1e+19, 1e+20, 1e+21], "seebeck_coefficient_microvolt_per_K": {"300 K": [773, 575, 377, 182], "600 K": [853, 654, 456, 260], "900 K": [898, 700, 502, 304]}, "seebeck_coefficient_with_scattering_by_density_of_states_microvolt_per_K": {"300 K": [730, 531, 333, 140], "600 K": [824, 625, 427, 233], "900 K": [882, 684, 486, 290]}, "seebeck_coefficient_by_axis_microvolt_per_K": {"best conducting": {"300 K": [750, 552, 354, 158], "600 K": [861, 662, 464, 269], "900 K": [904, 706, 507, 310]}, "second": {"300 K": [776, 577, 379, 183], "600 K": [838, 640, 442, 247], "900 K": [894, 695, 497, 301]}, "third": {"300 K": [802, 604, 406, 210], "600 K": [859, 661, 462, 263], "900 K": [896, 698, 499, 301]}}, "conductivity_over_relaxation_time_1e18_per_ohm_m_s": {"300 K": [0.0017, 0.017, 0.17, 1.5], "600 K": [0.00089, 0.0089, 0.088, 0.82], "900 K": [0.00064, 0.0064, 0.064, 0.61]}, "conductivity_over_relaxation_time_by_axis_1e18_per_ohm_m_s": {"best conducting": {"300 K": [0.002, 0.02, 0.2, 1.6], "600 K": [0.00095, 0.0095, 0.095, 0.89], "900 K": [0.00071, 0.0071, 0.071, 0.69]}, "second": {"300 K": [0.0018, 0.018, 0.18, 1.5], "600 K": [0.00088, 0.0088, 0.087, 0.79], "900 K": [0.00061, 0.006, 0.06, 0.58]}, "third": {"300 K": [0.0014, 0.014, 0.14, 1.3], "600 K": [0.00083, 0.0083, 0.083, 0.78], "900 K": [0.0006, 0.006, 0.06, 0.58]}}, "fermi_level_below_the_valence_band_top_eV": {"300 K": [-0.19, -0.13, -0.07, 0.0], "600 K": [-0.43, -0.31, -0.19, -0.07], "900 K": [-0.69, -0.51, -0.33, -0.15]}, "conductivity_mass_in_electron_masses": {"300 K": [16, 16, 17, 19], "600 K": [32, 32, 32, 34], "900 K": [44, 44, 44, 46]}, "seebeck_mass_in_electron_masses": {"300 K": [8.7, 8.7, 8.7, 8.2], "600 K": [8.1, 8.1, 8.1, 7.9], "900 K": [7.7, 7.7, 7.6, 7.6]}, "highest_power_factor_over_relaxation_time_1e10_W_per_m_K2_s": {"300 K": 4.9, "600 K": 5.6, "900 K": 5.7}, "doping_at_that_power_factor_per_cm3": {"300 K": 9e+20, "600 K": 1e+21, "900 K": 1e+21}, "seebeck_coefficient_at_that_power_factor_microvolt_per_K": {"300 K": 192, "600 K": 260, "900 K": 304}, "gap_of_these_bands_eV": 2.51}, "ground_state": {"method": "r²SCAN+rVV10", "program": "dft", "energy_above_hull_meV_per_atom": 97, "magnetic_order": "none"}, "notes_on_the_results": {"notes": ["Those differ slightly, which adds to the error of any difference between the runs, and can by itself fail a check.", "The holes are so heavy that they may hop rather than move in bands, which the calculation assumes.", "The bands have a gap of 2.51 eV, against a gap of 2.64 eV without spin–orbit coupling. r²SCAN puts empty f bands too low and filled ones too high, so these results would be unreliable if the narrow f bands of Ce lay near a band edge, which this calculation doesn't tell.", "Within 0.3 eV of their top, the valence bands have maxima at the zone-boundary point k = (1, 0, 0) (one valley), at the zone-boundary point k = (0, 0, 0.5) (one valley, 0.03 eV lower), at Γ (one valley, 0.08 eV lower), at the zone-boundary point k = (1, 0, −0.5) (one valley, 0.11 eV lower) and further off at other points. Here k is in the reciprocal axes of the conventional cell. Valleys with a barrier of under 15 meV between them count as one. Where two bands cross, the interpolation can make the crossing look like a valley.", "The sums count the calculated bands' states within 1.2 eV of the band edges, with BoltzTraP2's limit on the Fermi function's argument (fd._FD_XMAX) set to 60. For the second set, our script finds the mean squared velocity at each energy in bins of 0.005 meV, on up to eight randomly shifted k-meshes.", "BoltzTraP2 interpolated the bands from 447 k-points that symmetry leaves distinct, and misses further points near the edges by about 1 meV. The crystal's lattice planes lie up to 8.7 Å apart, so each k-point near a band edge was put on a line of 16 across the zone, at right angles to those planes. As a check, the sums were repeated with lines of half as many, and with a Fourier series that is smoother from one line to the next, each time with other random shifts. That changes the given tables of Seebeck coefficients and conductivities by 4% or less, with a coefficient's size taken as at least 86 μV/K and at most 500.", "The highest power factor is sought among the dopings of 10¹⁷ to 10²¹ per cm³ that give the coefficient the carriers' own sign, and leave the Fermi level within 0.5 eV of the gap. At 600 and 900 K it is still rising at one of those limits."]}, "run_times": {"this_property": ["r²SCAN single point, 2 runs (52 atoms): 9 s (24 k-points) and 18 s (100 k-points) on 16 vCPUs (AMD EPYC).", "r²SCAN single point with band energies, 2 runs (52 atoms, 24 k-points): 14 s (bands at 21 k-points) and 22 s (bands at 64 k-points) on 16 vCPUs (AMD EPYC).", "r²SCAN+SOC single point with band energies, 2 runs (52 atoms, 24 k-points): 39 s (bands at 31 k-points) and 51 s (bands at 24 k-points) on 16 vCPUs (Intel Xeon).", "r²SCAN+SOC single point with band energies, 3 runs (52 atoms, 24 k-points): from 38 min to 54 min (both of those: bands at 141 k-points) on 16 vCPUs (Intel Xeon), summing to 2.4 h.", "BoltzTraP2, band interpolation and Boltzmann transport, 3 runs (52 atoms, 61 bands): from 35 s to 47 s (both of those: 447 irreducible k-points) on 4 vCPUs (AMD EPYC), summing to 2.1 min.", "BoltzTraP2, band interpolation and search for valleys (52 atoms, 61 bands, 31 irreducible k-points): 4 s on 4 vCPUs (AMD EPYC).", "Together these used 40 vCPU-hours."]}}